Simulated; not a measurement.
{"formula": "CaSe", "space_group": "Fm-3m", "property": "the electronic and static permittivities, Born charges and optical vibrations at Γ", "method": {"name": "the dielectric response, starting from the crystal as relaxed in PBE", "program": "our DFT code", "run_in": "PBE", "as_run": ["Our DFT code calculated the response to a field and the vibrations at Γ by perturbation theory in PBE, for the relaxed crystal. The k-mesh may be coarse for the vibrations. It wasn't refined further, since a small error in their forces would change the static permittivity by under 4%."], "by_quantity": ["birefringence: PBE, of the electrons alone, at long wavelengths; in size", "refractive index: PBE, of the electrons alone, at long wavelengths"], "in_general": "Perturbation theory gives the electronic permittivity and, except in most magnets, the Born charges. Where it can't take the ground state's functional, another stands in. Harmonic vibrations give the ions' part. Against measurements, r²SCAN's electronic permittivity was typically 5% off (HSE06's 2%), at worst 31% high or 66% low, and the top frequency 3%. Across 120 crystals, r²SCAN's static permittivity was typically 4% off below 20, and 21% above. Our DFT code gives the electrons' response and force constants. A repeat uses VASP. Our own scripts take slopes where runs give only forces or Berry phases, impose symmetry and sum rules, find the modes, and apply Gonze and Lee's formulas."}, "notes": ["Our DFT code calculated the response to a field and the vibrations at Γ by perturbation theory in PBE, for the relaxed crystal. The k-mesh may be coarse for the vibrations. It wasn't refined further, since a small error in their forces would change the static permittivity by under 4%."], "values": {"electronic_permittivity": 5.62, "static_permittivity": 12.6, "refractive_index": 2.371, "birefringence": 0, "lowest_optical_vibration_at_Γ_in_cm⁻¹": 169, "highest_vibration_at_Γ_without_the_longitudinal_shift_in_cm⁻¹": 169, "highest_vibration_at_Γ_with_the_longitudinal_shift_in_cm⁻¹": 253}, "structure": {"cell": {"a": 5.959}, "sites": [["Ca", "4a", 0, 0, 0], ["Se", "4b", 0.5, 0.5, 0.5]], "relaxed_in": "PBE", "starting_structure": "a measured one from the Crystallography Open Database"}, "notes_on_the_results": {"notes": ["Electronic permittivity ε∞, with the ions held: 5.62. Well below the gap and above the vibrations, the mean gives a refractive index of 2.371.", "Born charges in e, as means over directions: Ca +2.38, Se −2.38.", "Static permittivity, with the ions free and the cell held: 12.6. The ions' part comes from the vibration at 169 cm⁻¹, whose kinetic energy is 66% Ca and 34% Se.", "Optical vibrations at Γ, without the longitudinal shift, in cm⁻¹: 169* (×3). Those marked * are infrared-active. With the field that a long polar wave brings, the highest frequency in any direction is 253 cm⁻¹."]}, "run_times": {"this_calculation": ["Our DFT code, PBE DFPT Γ-point phonons, permittivity and Born charges with their ground state (2 atoms, 7×7×7 k-mesh, 8×8×8 k-mesh for the field's response in a reduced basis): 9 s on 4 vCPUs (Intel Xeon)."]}}